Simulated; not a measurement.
{"formula": "SiO2", "space_group": "P2_12_12_1", "property": "Bader charges", "method": {"name": "r²SCAN, with Bader's analysis of the density", "program": "our DFT code", "known_error": "In our tests on over 100 crystals, our DFT code's and VASP's mean charges of an element differed by 0.01 e in the median, and by about 0.3 e at most, in perchlorates, where our DFT code's match a calculation with all the electrons."}, "notes": ["A Bader charge is not an oxidation state: in a salt it's usually smaller, and in an alloy it also counts how the atoms share the space.", "Our own script averages the atoms' charges, and gives any maximum of the density on a bond between two like atoms of a non-metal or metalloid to those atoms.", "The remaining notes are on the crystal's structure and ground state.", "A real form can lie above another if it is made at high pressure or temperature. DFT can also misrank two forms, as r²SCAN puts rutile above anatase, and hcp Co above bcc.", "The gap in r²SCAN is typically 20 to 30% too narrow, by our tests."], "caution": "The crystal's structure or ground state is in some doubt; see the notes after the results.", "structure": {"cell": {"a": 4.929, "b": 8.3, "c": 26.396}, "sites": [["Si", "4a", 0.0096, 0.1856, 0.028], ["Si", "4a", -0.0101, 0.7972, 0.3606], ["Si", "4a", -0.0111, 0.8315, 0.6956], ["Si", "4a", 0.1523, 0.6715, 0.1379], ["Si", "4a", 0.1522, 0.7059, 0.806], ["Si", "4a", 0.1512, 0.8111, 0.0281], ["O", "4a", 0.1185, 0.5138, 0.8044], ["O", "4a", 0.0719, 0.7395, 0.0828], ["O", "4a", 0.1182, 0.4793, 0.1385], ["O", "4a", 0.1163, 0.0033, 0.0287], ["O", "4a", 0.0865, 0.7411, 0.4162], ["O", "4a", 0.0375, 0.2313, 0.515], ["O", "4a", 0.0789, 0.7804, 0.7516], ["O", "4a", 0.0363, 0.2527, 0.3192], ["O", "4a", 0.0364, 0.2842, 0.6505], ["O", "4a", 0.2463, 0.8192, 0.6579], ["O", "4a", 0.2467, 0.786, 0.3228], ["O", "4a", 0.2473, 0.6975, 0.5097]], "relaxed_in": "r²SCAN", "starting_structure": "a measured one from the Crystallography Open Database"}, "values": {"mean_charges_e": {"Si": 3.37, "O": -1.69}, "mean_basin_volumes_Å3": {"Si": 2.7, "O": 19.0}}, "ground_state": {"method": "r²SCAN", "program": "our DFT code", "energy_above_hull_meV_per_atom": 10, "magnetic_order": "none"}, "notes_on_the_results": {"notes": ["The basins leave out 10% of the cell, where the density is under 0.001 electrons per bohr³.", "The remaining notes are on the crystal's structure and ground state.", "The crystal lies 10 meV per atom above another structure of this formula, a measured one (COD 9005017) in space group P3_221."]}, "run_times": {"this_property": ["Our DFT code, r²SCAN single point with Bader charges (72 atoms, 36 k-points): 60 s on 16 vCPUs (AMD EPYC)."]}}